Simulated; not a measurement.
{"formula": "Yb3Pd", "space_group": "Pnma", "property": "dilute substitutional solute", "of": {"solute": "Si"}, "method": {"name": "r²SCAN supercell, relaxed in a fixed cell and corrected for its strain", "program": "dft", "known_error": "In pure non-magnetic metals, plain r²SCAN missed 22 measured heats of solution by 0.13 eV on average and up to 0.5, 32 changes of volume by 0.6 Å³ and up to 3.8, with transition metals' the worst, and 18 bindings with a vacancy by 0.07 eV and up to 0.2, and all three heats at saturation were 0.3 to 0.7 eV too high; no compound was checked."}, "notes": ["One atom of Si took the place of one of Pd or Yb in a supercell of 48 atoms that repeats every 9.8 Å, and the atoms were relaxed in the fixed cell. Each of three unlike sites was calculated.", "An element's sites are numbered in the order in which the structure lists them.", "The values leave out spin–orbit coupling.", "The remaining notes are on the crystal's structure and ground state.", "r²SCAN binds trivalent Yb too weakly, by about 0.6 eV for each Yb atom beyond its usual error, and divalent YbCl₂ by 0.4, in our tests against measurement. It also puts Yb's filled 4f levels too high, which narrows the gap of a compound of divalent Yb or closes it."], "caution": "The crystal's structure or ground state is in some doubt; see the notes after the results.", "values": {"replaces": "Pd", "heat_of_solution_from_its_element_eV": -1.29, "chemical_potential_of_the_replaced_atom_for_that_heat_from_its_element_eV": -2.06, "heat_of_solution_at_saturation_eV": 0.47, "change_of_volume_Å3_per_solute_atom": 1.4}, "structure": {"cell": {"a": 7.525, "b": 9.383, "c": 6.346}, "sites": [["Yb", "4c", 0.0349, 0.25, 0.1334], ["Yb", "8d", 0.1757, 0.0616, 0.6583], ["Pd", "4c", 0.3799, 0.25, 0.9462]], "relaxed_in": "r²SCAN", "starting_structure": "a calculated one from the Materials Project"}, "ground_state": {"method": "r²SCAN", "program": "dft", "energy_above_hull_meV_per_atom": 0, "magnetic_order": "none"}, "notes_on_the_results": {"notes": ["Its heat of solution on Pd is −1.29 eV, counted from Si (space group Fd-3m), so dissolving it gives off heat. That is for the growth of the host that favours the solute most, with a chemical potential, counted from the element at 0 K, of −2.06 eV for Pd, in equilibrium with elemental Yb. The heat would be 0.21 eV on Yb2 and 0.46 eV on Yb1, in the growth that favours each. So those differences needn't be site preferences. The Si prefers the site of Pd to that of Yb2 by 1.55 eV where the host is grown poorest in Pd, and the site of Pd to that of Yb2 by 1.37 eV where it is poorest in Yb. At saturation the heat on Pd is 0.47 eV, with chemical potentials, counted from the elements at 0 K, of −1.76 eV for Si and −2.06 eV for Pd, in equilibrium with elemental Yb and solid Yb₅Si₃ (structure by analogy). That heat depends on how stable solid Yb₅Si₃ really is, for which only a predicted structure was used. The higher the heat at saturation, the less dissolves.", "With the Si on Pd, relaxing moves the nearest atoms: 8 Yb by under 0.01 Å on average. The Si ends 0.04 Å off the site, and as nearest neighbours has 8 Yb at 2.92 to 3.21 Å. By the cell's stress and the host's bulk modulus, each atom of Si would swell the crystal by 1.4 Å³, or 5% of a mean atom's volume. This state has no moments, and no run started with one on the solute.", "On Yb2 the Si would change the volume by −21.9 Å³, ends 0.68 Å off the site, and has 2 Pd at 2.51 to 2.62 Å. On Yb1 it would change the volume by −22.2 Å³, and has 2 Pd at 2.48 to 2.54 Å.", "No site between the atoms was calculated. Each cell was relaxed again after the Si had been pushed 0.3 Å off its place, so that no symmetry could hold it. That gained no more than 0.02 eV. A lower form may still have been missed. Zero-point motion and the entropy of vibrations are left out.", "The remaining notes are on the crystal's structure and ground state.", "Spin–orbit coupling takes the ground state's density of states at the Fermi level from 0.89 to 5.93 per eV per atom. So large a change may come from a sharp peak, and is then unreliable."]}, "run_times": {"this_property": ["Choice of a supercell: 2 s on 16 vCPUs (AMD EPYC).", "r²SCAN single point, 9 runs: from 3.6 min (16 atoms, 360 k-points) to 16 min (48 atoms, 120 k-points) on 16 vCPUs (Intel Xeon), summing to 87 min.", "r²SCAN relaxation in a fixed cell, 9 runs (48 atoms, 18 k-points): from 2.1 min (4 steps) to 7.2 min (8 steps) on 16 vCPUs (Intel Xeon), summing to 37 min.", "Together these used 33 vCPU-hours.", "Its runs, timed or not, include those on the perfect crystal, but not any shared ones behind its elements' energies and its competing phases."]}}